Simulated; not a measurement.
{"formula": "Sc2CoAs", "space_group": "Amm2", "property": "plasma frequency and Fermi velocity", "method": {"name": "r²SCAN", "program": "The DFT code and BoltzTraP2 26.3.1", "known_error": "In our tests on 28 metals, its plasma frequencies missed the measured ones by 13% in the median and were mostly too high, most of all in the magnets Fe and FeSn, at 1.7 and 2.6 times the measured."}, "notes": ["BoltzTraP2 interpolated the bands from 684 irreducible k-points. The sums over the Fermi surface are at 300 K, without spin–orbit coupling. The plasma frequency is Drude's, unscreened. All electrons are taken to have one mean free path λ, which isn't calculated. Correlations that make electrons heavier are left out.", "These are the figures of the magnetic order that is given, and can change much with that order.", "The remaining notes are on the crystal's structure and ground state.", "r²SCAN puts the magnetic metals Cr, Fe and Co too low in energy beside many of their compounds, so one that has been made can seem unstable, most of all where that element is among its competing phases.", "r²SCAN can give a metal moments that are too large, or that the real one lacks, and can choose the wrong order."], "caution": "Some of these results are doubtful; see the notes after them.", "structure": {"cell": {"a": 3.938, "b": 3.612, "c": 9.953}, "sites": [["Sc", "2a", 0, 0, 0], ["Sc", "2b", 0.5, 0, 0.2877], ["Co", "2a", 0, 0, 0.731], ["As", "2b", 0.5, 0, 0.5718]], "relaxed_in": "r²SCAN", "starting_structure": "a calculated one from the Alexandria database"}, "values": {"plasma_frequency_eV": 1.43, "rms_fermi_velocity_1e5_m_per_s": 2.35, "resistivity_times_mean_free_path_1e-16_ohm_m2": 62.4, "lowest_plasma_frequency_eV": 0.85, "highest_plasma_frequency_eV": 1.91, "resistivity_times_mean_free_path_along_best_axis_1e-16_ohm_m2": 43.7, "resistivity_times_mean_free_path_along_worst_axis_1e-16_ohm_m2": 124}, "ground_state": {"method": "r²SCAN", "program": "dft", "energy_above_hull_meV_per_atom": 89, "magnetic_order": "antiferromagnetic"}, "notes_on_the_results": {"notes": ["The plasma frequency is 1.91 eV along b, 1.33 along a and 0.85 along c, with a root mean square of 1.43. On their own k-mesh, these sums have 0.25 states per eV and atom at the Fermi level.", "The resistivity times λ is 43.7 × 10⁻¹⁶ Ω m² along b, 58.5 along a and 124 along c, with a harmonic mean of 62.4.", "In this method it has few carriers, whose number rests on a slight overlap of the bands, so these figures are only rough."]}, "run_times": {"this_property": ["r²SCAN single point with band energies, 5 runs (8 atoms, 1,680 k-points, spin-polarised): from 53 s (bands at 120 k-points) to 78 s (bands at 320 k-points) on 16 vCPUs (AMD EPYC), summing to 5.6 min.", "BoltzTraP2, band interpolation and Boltzmann transport, 3 runs (8 atoms, 12 bands): from 7 s (120 irreducible k-points) to 8 s (684 irreducible k-points) on 4 vCPUs (AMD EPYC), summing to 23 s.", "Together these used 91 vCPU-minutes."]}}